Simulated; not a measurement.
{"formula": "La2PoO2", "space_group": "I4/mmm", "property": "refractive index and optical absorption", "method": {"name": "r²SCAN with spin–orbit coupling, by independent particles, with the shift that would give HSE06's gap without the coupling, and without excitons, local fields or phonons", "program": "dft", "known_error": "In our tests it missed 15 measured gaps of compounds of Tl, Pb or Bi by 0.4 eV on average, mostly too low, and eight refractive indices were 4% too high."}, "notes": ["Each transition is smeared by 0.1 eV, which limits how well an onset is placed.", "r²SCAN misplaces the f levels of La, so the transitions from or to them are unreliable.", "The remaining notes are on the crystal's structure and ground state.", "Nearly all the compounds of Po from which the hull is built are copies of like elements' compounds, so a missing competing phase is likelier than usual.", "Without spin–orbit coupling, the gap in r²SCAN of a compound of Pb, Bi or Po can be far wider than the real one, as it is in PbTe and Bi₂Te₃.", "With spin–orbit coupling a gap in r²SCAN is usually too narrow, so it needn't be nearer the real one than the gap without."], "caution": "Some of these results are doubtful; see the notes after them.", "structure": {"cell": {"a": 4.171, "c": 13.321}, "sites": [["La", "4e", 0, 0, 0.3384], ["Po", "2a", 0, 0, 0], ["O", "4d", 0, 0.5, 0.25]], "relaxed_in": "r²SCAN", "starting_structure": "a guess, made by putting other elements into another crystal's structure, with its cell estimated from like compounds, by learned potentials and a fit to DFT's volumes"}, "values": {"refractive_index_at_long_wavelengths": 2.64, "electronic_permittivity": 6.99, "refractive_index_at_589_nm": 3.04, "refractive_index_at_589_nm_by_polarisation": {"across c": 3.19, "along c": 2.72}, "birefringence_at_long_wavelengths": 0.215, "birefringence_at_589_nm": 0.472, "abbe_number": null, "onset_of_direct_absorption_at_1_per_μm_eV": 1.93, "onset_above_band_gap_eV": 0.17, "onset_of_direct_absorption_at_10_per_μm_eV": 2.53, "direct_absorption_at_589_nm_per_μm": 4.1, "efficiency_of_an_ideal_solar_cell_0.5_μm_thick_by_direct_absorption_percent": 21.4}, "ground_state": {"method": "r²SCAN", "program": "dft", "energy_above_hull_meV_per_atom": 0, "magnetic_order": "none"}, "notes_on_the_results": {"notes": ["Every transition is moved up by 0.27 eV, which without the coupling would make the least direct gap 2.59 eV, as in HSE06. The coupling narrows r²SCAN's least direct gap by 0.66 eV, to 1.66 eV, which the shift makes 1.93 eV. It narrows r²SCAN's band gap by 0.55 eV, and the same change turns the 2.31 eV in HSE06 into 1.76 eV.", "Some polarisation reaches 1 per μm at 1.93 eV, and at 2.59 eV all of them do, a spread of 0.66 eV. By axis, it is first reached at 1.93 eV across c and 2.59 eV along c.", "Up to 9 eV, the mean ε₂, smoothed by 0.1 eV, has peaks of 7.6 at 3.6 eV, 9.0 at 4.3 eV and 7.6 at 6.4 eV.", "Light of 589 nm lies above the direct gap, so the index there is the real part of a complex one, which we haven't tested and which can change fast with the wavelength. The mean index rises by 0.1390 from 656 to 486 nm, for an Abbe number of 14.7, which doesn't count, since the crystal absorbs at or near those wavelengths.", "Sunlight (AM1.5G) offers 20.8 mA/cm² above the band gap of 1.76 eV, of which a film 500 nm thick on a mirror, with no reflection at its front, absorbs 16.0 by direct transitions. With only the radiative loss of a perfect absorber with that gap, a film's efficiency would be 21.4%.", "Without the coupling, by the same functional and shift, absorption would reach 1 per μm at 2.59 eV, which is 0.28 eV above its band gap of 2.31 eV; the spread between polarisations would be 0.76 eV; the index at 589 nm would be 2.89; a film's efficiency would be 9.5%."]}, "run_times": {"this_property": ["r²SCAN single point (5 atoms, 72 k-points): 6 s on 4 vCPUs (Intel Xeon).", "HSE06 single point with band energies (5 atoms, 72 k-points, bands at 2 k-points): 16 s on 16 vCPUs (Intel Xeon).", "r²SCAN+SOC single point with band energies (5 atoms, 72 k-points, with a search for the band edges over many further k-points): 43 s on 16 vCPUs (Intel Xeon).", "r²SCAN+SOC single point with independent-particle optics (5 atoms, 147 k-points, 31,752-point k-mesh for the optics, 94 empty bands): 37 min on 32 vCPUs (Intel Xeon).", "r²SCAN single point with independent-particle optics (5 atoms, 147 k-points, 31,752-point k-mesh for the optics, 47 empty bands): 4.0 min on 16 vCPUs (Intel Xeon).", "r²SCAN single point with independent-particle optics (5 atoms, 147 k-points, 47 empty bands, k·p interpolation between the k-points): 96 s on 4 vCPUs (Intel Xeon).", "Together these used 21 vCPU-hours."]}}